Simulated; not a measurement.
{"formula": "Ti4Zn3Al", "space_group": "Pmmm", "property": "magnetic moments under pressure", "method": {"name": "r²SCAN, from cells of slightly less and more volume with the shape and atoms relaxed, at 0 K", "program": "dft", "known_error": "In our tests of r²SCAN on three strongly magnetic metals, the net moment's fall with pressure was within 12% of the measured one in two of them, but three times too small in YFe₂, and in 29 crystals whose d ln m/d ln V was 1 or more, another meta-GGA found no magnetic order in half, and typically differed by a factor of two in the rest."}, "notes": ["The remaining notes are on the crystal's structure and ground state.", "r²SCAN can give a metal moments that are too large, or that the real one lacks, and can choose the wrong order."], "structure": {"cell": {"a": 3.967, "b": 3.959, "c": 7.927}, "sites": [["Ti", "1a", 0, 0, 0], ["Ti", "1c", 0, 0, 0.5], ["Ti", "2r", 0, 0.5, 0.2468], ["Zn", "1f", 0.5, 0.5, 0], ["Zn", "2s", 0.5, 0, 0.2505], ["Al", "1h", 0.5, 0.5, 0.5]], "relaxed_in": "r²SCAN", "starting_structure": "a calculated one from the Alexandria database"}, "values": {"log_moment_slope_with_log_volume": 0.78, "hydrostatic_bulk_modulus_GPa": 115}, "ground_state": {"method": "r²SCAN", "program": "dft", "energy_above_hull_meV_per_atom": 0, "magnetic_order": "antiferromagnetic"}, "notes_on_the_results": {"notes": ["With 2% less and more volume (steps of 0.02 in ln V), and the shape and atoms relaxed, in the same magnetic order, the pressure changes by +2.40 and −2.21 GPa, which is a bulk modulus of 115 GPa. Each 1% of volume changes a by 0.32%, b by 0.34% and c by 0.34%.", "The integral of the spin density's size, which is 0.50 μB per atom, changes by −1.54% when squeezed and by +1.60% when stretched, so d ln m/d ln V is 0.78."]}, "run_times": {"this_property": ["r²SCAN relaxation in a fixed cell, 8 runs (16 atoms, 350 k-points, spin-polarised): from 21 s to 1.8 min (both of those: 3 steps) on 16 vCPUs, summing to 6.6 min."]}}